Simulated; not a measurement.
{"formula": "Ni2(O3)(SO4)", "space_group": "Pmn2_1", "property": "dielectric response", "method": {"name": "r²SCAN+U (U = 2.4 eV on Ni) finite displacements for the vibrations and the Born charges, by forces and Berry phases, and HSE06 perturbation theory for the electronic permittivity, at 0 K, in its magnetic order and averaged over that order's domains", "program": "dft", "known_error": "In our tests of this method on magnetic insulators in which HSE06 gave a value, most of them with a U, the electronic permittivity was typically 5% from the measured one (12 crystals, whose mean errors reached 10%), and the static one typically 7% (15, many measured at room temperature, whose mean errors reached 21%)."}, "notes": ["Perturbation theory here doesn't take r²SCAN with spin, so the electronic permittivity is HSE06's, on the same structure.", "The indices and the reflectance, at normal incidence, hold well below the gap and above the vibrations, and the polarisability is by Clausius and Mossotti's relation. A single permittivity is a mean over directions, and the single index and the reflectance follow from the mean electronic permittivity. The principal indices are listed lowest first, and the birefringence is their spread.", "Tensors have x along a and y in the plane of a and b, and a Born tensor is that of the atom at its site's listed position, with a row for each direction of the field. An element's sites are numbered in the structure's order.", "The listed frequencies are harmonic, at Γ and transverse, with each degenerate set given once. Stability away from Γ wasn't calculated.", "The static permittivity is for a cell that keeps its shape, so it leaves out any part from a piezoelectric strain.", "The remaining notes are on the crystal's structure and ground state.", "In our tests on oxides of divalent Mn or Ni, the gap in r²SCAN with a U was mostly too narrow, by up to 1.8 eV.", "r²SCAN+U can choose the wrong magnetic order, or give one to a crystal that really has none."], "structure": {"cell": {"a": 8.008, "b": 6.266, "c": 4.122}, "sites": [["Ni", "4b", 0.1944, 0.1721, 0], ["S", "2a", 0, 0.5928, 0.1722], ["O", "2a", 0, 0.0022, 0.4001], ["O", "2a", 0, 0.3707, 1.0143], ["O", "2a", 0, 0.7576, 0.9254], ["O", "4b", 0.1526, 0.596, 0.3716], ["O", "4b", 0.1546, 0.1009, 0.5102]], "relaxed_in": "r²SCAN+U (U = 2.4 eV on Ni)", "starting_structure": "a calculated one from the Open Quantum Materials Database"}, "values": {"static_permittivity": 7.6, "electronic_permittivity": 3.43, "ionic_permittivity": 4.17, "refractive_index": 1.85, "principal_refractive_indices": [1.8, 1.813, 1.943], "birefringence": 0.143, "reflectance_below_the_gap": 0.089, "electronic_polarisability_Å3_per_formula_unit": 11.1, "static_permittivity_tensor": [[8.2, 0, 0], [0, 6.48, 0], [0, 0, 8.14]], "electronic_permittivity_tensor": [[3.78, 0, 0], [0, 3.24, 0], [0, 0, 3.29]], "born_charges_e": [{"site": "Ni", "mean": 2.31, "tensor": [[2.32, -0.12, -0.29], [-0.23, 2.21, -0.13], [-0.39, -0.13, 2.4]]}, {"site": "S", "mean": 4.04, "tensor": [[4.07, 0, 0], [0, 4.53, 0.39], [0, 0.13, 3.51]]}, {"site": "O1", "mean": 0.12, "tensor": [[0.96, 0, 0], [0, -0.14, 0.06], [0, 0.23, -0.46]]}, {"site": "O2", "mean": -1.79, "tensor": [[-1.41, 0, 0], [0, -2.91, -0.72], [0, -0.71, -1.04]]}, {"site": "O3", "mean": -1.5, "tensor": [[-1.16, 0, 0], [0, -1.89, 0.59], [0, 0.42, -1.44]]}, {"site": "O4", "mean": -1.56, "tensor": [[-2.16, -0.28, -0.76], [-0.42, -1.23, -0.26], [-0.69, -0.17, -1.28]]}, {"site": "O5", "mean": -1.19, "tensor": [[-1.38, 0.01, -0.22], [0.1, -0.78, 0.06], [0.02, -0.03, -1.4]]}], "infrared_active_frequencies_cm-1": [101, 131, 134, 147, 153, 162, 172, 194, 221, 230, 230, 241, 243, 253, 278, 291, 297, 304, 304, 325, 339, 351, 360, 392, 439, 445, 514, 515, 525, 576, 577, 635, 640, 669, 686, 878, 884, 916, 925, 1043, 1059, 1131, 1191, 1195], "permittivity_that_each_adds": [0.44, 0.06, 0.62, 0.02, 0.05, 0.0, 0.18, 0.01, 0.12, 0.0, 0.07, 0.27, 0.16, 0.04, 0.31, 0.23, 0.44, 0.02, 0.02, 0.11, 0.07, 0.0, 0.01, 0.2, 0.0, 0.0, 0.02, 0.01, 0.0, 0.03, 0.0, 0.04, 0.0, 0.04, 0.07, 0.02, 0.02, 0.02, 0.11, 0.03, 0.06, 0.14, 0.04, 0.04], "other_optical_frequencies_cm-1": [57, 125, 144, 182, 208, 236, 312, 344, 414, 516, 669, 710, 1186], "highest_polar_longitudinal_frequency_cm-1": 1224}, "ground_state": {"method": "r²SCAN+U", "program": "dft", "energy_above_hull_meV_per_atom": 243, "magnetic_order": "antiferromagnetic"}, "notes_on_the_results": {"notes": ["Of the 4.17 that the ions add to the mean permittivity, 0.62 comes from the vibration at 134 cm⁻¹ (kinetic energy 45% O, 37% Ni and 19% S), 0.44 from that at 297 cm⁻¹ (60% O and 31% Ni) and 0.44 from that at 101 cm⁻¹ (51% O and 44% Ni). The polar vibrations' mean frequency, weighted by what each adds and taken over inverse squares, is 187 cm⁻¹.", "The lowest optical vibration's kinetic energy is 70% Ni and 29% O, and the highest one's 58% O and 42% S.", "For comparison, the crystal was relaxed again and calculated wholly in PBEsol, with a U of 6.2 eV on Ni. Its volume there is the same. Its gap on the k-mesh is then 2.37 eV. That gives a mean electronic permittivity of 3.97 and a static one of 8.63, with the lowest vibration at 63 cm⁻¹. That relaxation, and any run in PBEsol with phonons or Berry phases, count in this record's times, but not in its values."]}, "run_times": {"this_property": ["r²SCAN+U finite-difference Γ-point phonons with their ground state (40 atoms, 48 k-points, spin-polarised): 41 min on 16 vCPUs (AMD EPYC).", "r²SCAN+U single point with Berry-phase polarisation, 69 runs (40 atoms, 4×4×4 k-mesh, spin-polarised): 35 s to 1.8 min each on 16 vCPUs, summing to 94 min.", "HSE06 single point (40 atoms, 16 k-points, spin-polarised): 97 s on 16 vCPUs (AMD EPYC).", "HSE06 DFPT permittivity and Born charges with their ground state (40 atoms, 16 k-points, further k-points of its own for the field's response, spin-polarised): 8.8 min on 32 vCPUs (AMD EPYC).", "PBEsol+U single point, 2 runs (40 atoms, spin-polarised): 14 s (3×3×3 k-mesh) and 38 s (90 k-points) on 16 vCPUs (AMD EPYC).", "PBEsol+U relaxation (40 atoms, 3×3×3 k-mesh, spin-polarised, 7 steps): 38 s on 16 vCPUs (AMD EPYC).", "PBEsol+U single point with band energies, 2 runs (40 atoms, 90 k-points, spin-polarised): 53 s (bands at 20 k-points) and 81 s (bands at 47 k-points) on 16 vCPUs (AMD EPYC).", "PBEsol+U DFPT Γ-point phonons, permittivity and Born charges with their ground state (40 atoms, 40 k-points, further k-points of its own for the field's response, spin-polarised): 6.8 min on 16 vCPUs (AMD EPYC).", "Together these used 44 vCPU-hours."]}}